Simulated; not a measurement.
{"formula": "Ba2ZrSe4", "space_group": "I4/mmm", "property": "relaxed structure and formation energy", "method": {"name": "r²SCAN+rVV10", "program": "dft", "known_error": "On compounds with a large volume per atom in our tests, it missed measured formation enthalpies by 0.06 eV per atom and volumes by 1.7% on average. Its competing phases and elements may have used any of our builds. Put on one zero, their energies agreed within 0.13 meV per atom in nine of ten, but about one magnetic run in fifty ended in another state."}, "notes": ["A learned potential took the relaxation's first steps, and DFT finished it. No distortion of lower symmetry was looked for, except any that an order of spins or orbitals brings, so the crystal may be unstable against one.", "The hull is built from a list of measured and predicted phases of these elements, in the same method. Most of those were relaxed by a learned potential and then loosely by DFT, which in a few left the potential's cell as it was.", "In our tests the cohesive energies of 22 transition metals missed by 0.4 eV per atom on average, and a compound carries its elements' errors in proportion.", "A label such as Se1 counts that element's sites, in the structure's order.", "The formation energy is relative to bcc Ba, ω-Zr (lower in r²SCAN+rVV10 than its usual form) and trigonal Se.", "Our list of phases has no other structure of this formula, so none was compared."], "caution": "Some of these results are doubtful; see the notes after them.", "structure": {"cell": {"a": 5.169, "c": 16.373}, "sites": [["Ba", "4e", 0, 0, 0.359], ["Zr", "2a", 0, 0, 0], ["Se", "4c", 0, 0.5, 0], ["Se", "4e", 0, 0, 0.1652]], "relaxed_in": "r²SCAN+rVV10", "before_relaxation": {"source": "a calculated one, made by putting other elements into a structure from the Materials Project or the Crystallography Open Database and relaxing it with the learned potential PET-OMat", "space_group": "I4/mmm", "cell": {"a": 5.23, "c": 16.459}, "sites": [["Ba", "4e", 0, 0, 0.3598], ["Zr", "2a", 0, 0, 0], ["Se", "4c", 0, 0.5, 0], ["Se", "4e", 0, 0, 0.1648]]}}, "values": {"formation_energy_eV_per_atom": -2.048, "energy_above_hull_meV_per_atom": 47, "cohesive_energy_eV_per_atom": 5.08, "band_gap_eV": 0.56, "gap_is_direct": false, "least_direct_gap_eV": 0.73, "density_g_per_cm3": 5.18, "volume_Å3_per_atom": 31.24, "magnetic_order": "none", "dimensions_of_bonding": 3, "is_polar": false, "nearest_neighbours_Å": {"Zr–Se": 2.58, "Ba–Se": 3.17}, "neighbours": {"Ba": "9 Se (1 at 3.17, 4 at 3.47 and 4 at 3.68 Å)", "Zr": "6 Se (4 at 2.58 and 2 at 2.71 Å) [ZrSe₆ octahedron]", "Se1": "2 Zr at 2.58 Å (180° apart) and 4 Ba at 3.47 Å", "Se2": "1 Zr at 2.71 Å and 5 Ba (1 at 3.17 and 4 at 3.68 Å)"}, "lowest_mixture_of_other_formulas": [{"formula": "Ba4ZrSe6", "space_group": "R-3c", "share_of_atoms": 0.524, "formation_energy_eV_per_atom": -2.215, "structure_is_by_analogy": true}, {"formula": "BaZrSe3", "space_group": "Pnma", "share_of_atoms": 0.476, "formation_energy_eV_per_atom": -1.963, "structure_is_from": "the Materials Project"}], "energy_above_that_mixture_meV_per_atom": 47}, "notes_on_the_results": {"notes": ["With a gap as narrow as this crystal's, r²SCAN+rVV10 can put the wrong valley lowest, as it does in Ge.", "Through its 9 Se, Ba shares faces with 5 Ba and 4 Zr, edges with 4 Ba, and corners with 8 Ba and 1 Zr. Through its 6 Se, Zr shares faces with 8 Ba, and corners with 2 Ba and 4 Zr (Zr–Se–Zr 180°).", "The relaxed crystal is itself among the listed phases, one built by analogy with a form of Ba₂ZrS₄.", "No moments survive from a start with parallel spins.", "The band gap is indirect, from the zone-boundary point k = (0.5, 0.5, 0) to Γ. The least direct gap lies at Γ. Here k is in the reciprocal axes of the conventional cell.", "At its size, the gap in r²SCAN+rVV10 is typically 20 to 40% too narrow, by our tests, and can be under half the real one."]}, "run_times": {"relaxation_and_ground_state": ["The learned potential PET-MAD, first guess at the structure, which DFT may not use (7 atoms): 8 s on 4 vCPUs (AMD EPYC).", "r²SCAN+rVV10 single point, 3 runs (7 atoms): from 6 s (256 k-points) to 14 s (36 k-points, spin-polarised) on 4 vCPUs, summing to 28 s.", "r²SCAN+rVV10 relaxation (7 atoms, 100 k-points, 5 steps): 9 s on 4 vCPUs (AMD EPYC 9R45).", "r²SCAN+rVV10 single point with band energies, 4 runs (7 atoms, 100 k-points): from 5 s to 15 s (both of those: bands at 11 k-points) on 4 vCPUs, summing to 35 s.", "Together these used 5.3 vCPU-minutes."]}}